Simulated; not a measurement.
{"formula": "Hf3Se", "space_group": "Cmcm", "property": "plasma frequency and Fermi velocity", "method": {"name": "r²SCAN", "program": "The DFT code and BoltzTraP2 26.3.1", "known_error": "In our tests on 28 metals, its plasma frequencies missed the measured ones by 13% in the median and were mostly too high, most of all in the magnets Fe and FeSn, at 1.7 and 2.6 times the measured."}, "notes": ["BoltzTraP2 interpolated the bands from 238 irreducible k-points. The sums over the Fermi surface are at 300 K, without spin–orbit coupling. The plasma frequency is Drude's, unscreened. All electrons are taken to have one mean free path λ, which isn't calculated. Correlations that make electrons heavier are left out."], "structure": {"cell": {"a": 3.565, "b": 10.227, "c": 8.774}, "sites": [["Hf", "4c", 0, 0.0608, 0.25], ["Hf", "8f", 0, 0.3658, 0.0396], ["Se", "4c", 0, 0.7759, 0.25]], "relaxed_in": "r²SCAN", "starting_structure": "a calculated one from the Alexandria database"}, "values": {"plasma_frequency_eV": 2.98, "rms_fermi_velocity_1e5_m_per_s": 3.54, "resistivity_times_mean_free_path_1e-16_ohm_m2": 21.2, "lowest_plasma_frequency_eV": 2.6, "highest_plasma_frequency_eV": 3.4, "resistivity_times_mean_free_path_along_best_axis_1e-16_ohm_m2": 16.5, "resistivity_times_mean_free_path_along_worst_axis_1e-16_ohm_m2": 30.4}, "ground_state": {"method": "r²SCAN", "program": "dft", "energy_above_hull_meV_per_atom": 64, "magnetic_order": "none"}, "notes_on_the_results": {"notes": ["The plasma frequency is 3.40 eV along a, 2.88 along b and 2.60 along c, with a root mean square of 2.98. On their own k-mesh, these sums have 0.54 states per eV and atom at the Fermi level.", "The resistivity times λ is 16.5 × 10⁻¹⁶ Ω m² along a, 20.7 along b and 30.4 along c, with a harmonic mean of 21.2."]}, "run_times": {"this_property": ["r²SCAN single point with band energies (8 atoms, 288 k-points, bands at 96 k-points): 38 s on 4 vCPUs (AMD EPYC).", "r²SCAN single point with band energies, 2 runs (8 atoms, 288 k-points): 15 s (bands at 238 k-points) and 20 s (bands at 320 k-points) on 16 vCPUs (AMD EPYC).", "BoltzTraP2, band interpolation and Boltzmann transport, 2 runs (8 atoms, 6 bands): 4 s (96 irreducible k-points) and 4 s (238 irreducible k-points) on 4 vCPUs (AMD EPYC).", "Together these used 12 vCPU-minutes."]}}